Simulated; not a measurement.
{"formula": "Ca3Pd2Sn7", "space_group": "Cmmm", "property": "electric field gradients and quadrupole couplings", "method": {"name": "r²SCAN", "program": "our DFT code", "known_error": "In our tests on 74 crystals, 83 quadrupole couplings of various elements lay typically 10% from the measured ones, and within 25% four times in five, though small ones can be far off."}, "notes": ["The gradients are for atoms at rest. Vzz is the tensor's principal value of largest size. A coupling is the size of eQVzz/h, for the isotope's tabulated quadrupole moment Q (Stone, IAEA, INDC(NDS)-0833, 2021). A site's number counts its element's sites in the structure's order.", "Spin–orbit coupling is left out, which can move the gradients at and beside Sn. In our tests it moved some heavy elements' by next to nothing, and Bi's in Bi₂Se₃ by over half.", "The gradient at Pd is what is left of large parts that cancel. In our repeats of gradients over 0.3 × 10²¹ V/m² that passed our other checks, our DFT code's and VASP's sizes differed by over a quarter at 3 of 36 sites of Pd and 12 of 55 of Pt.", "The remaining notes are on the crystal's structure and ground state.", "r²SCAN puts grey tin, the reference for Sn, about 0.1 eV per atom too far below white tin, the metal (against the real difference in Mehl et al., arXiv:2010.07168). So a metal's formation energy can be about 0.1 eV too high for each Sn atom, as our fit to measured intermetallics also finds, with a wide scatter. That changes its energy above the hull only where elemental Sn is a competing phase."], "caution": "Some of these results are doubtful; see the notes after them.", "structure": {"cell": {"a": 4.594, "b": 28.696, "c": 4.665}, "sites": [["Ca", "2a", 0, 0, 0], ["Ca", "4j", 0, 0.3198, 0.5], ["Pd", "4i", 0, 0.131, 0], ["Sn", "2c", 0.5, 0, 0.5], ["Sn", "4i", 0, 0.221, 0], ["Sn", "4i", 0, 0.4163, 0], ["Sn", "4j", 0, 0.0846, 0.5]], "relaxed_in": "r²SCAN", "starting_structure": "a calculated one from the Alexandria database"}, "values": {"sites": {"Ca1": {"Vzz_1e21_V_per_m2": 0.64, "asymmetry": 0.48, "Vzz_axis": "along b", "isotope": "43Ca", "quadrupole_coupling_size_MHz": 0.632, "highest_NQR_line_MHz": 0.132}, "Ca2": {"Vzz_1e21_V_per_m2": -0.46, "asymmetry": 0.62, "Vzz_axis": "along a", "isotope": "43Ca", "quadrupole_coupling_size_MHz": 0.452, "highest_NQR_line_MHz": 0.093}, "Pd": {"Vzz_1e21_V_per_m2": -2.06, "asymmetry": 0.14, "isotope": "105Pd", "quadrupole_coupling_size_MHz": 32.9, "highest_NQR_line_MHz": 9.84}, "Sn1": {"Vzz_1e21_V_per_m2": 12.1, "asymmetry": 0.07}, "Sn2": {"Vzz_1e21_V_per_m2": 8.73, "asymmetry": 0.68}, "Sn3": {"Vzz_1e21_V_per_m2": 17.6, "asymmetry": 0.18}, "Sn4": {"Vzz_1e21_V_per_m2": 14.6, "asymmetry": 0.28}}}, "ground_state": {"method": "r²SCAN", "program": "our DFT code", "energy_above_hull_meV_per_atom": 54, "magnetic_order": "none"}, "notes_on_the_results": {"notes": ["At Pd, Sn1, Sn2, Sn3 and Sn4, a coarser mesh of k-points may change the gradient by up to a quarter, or by 0.04 × 10²¹ V/m² where it is small."]}, "run_times": {"this_property": ["Our DFT code, r²SCAN single point with electric field gradients, 2 runs (12 atoms): 12 s (432 k-points) and 20 s (630 k-points) on 16 vCPUs (AMD EPYC)."]}}